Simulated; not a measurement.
{"formula": "CrN", "space_group": "Fm-3m", "property": "a first look at the phonon spectrum and its stability", "method": {"name": "harmonic phonons in a learned potential, starting from the crystal as relaxed in r²SCAN", "program": "the learned potential PET-OMat", "settings": {"potential": "PET-OMat"}, "run_in": "PET-OMat", "by_quantity": ["standard entropy: PET-OMat, harmonic, on a structure that the potential relaxed and DFT didn't, at 298 K", "heat capacity: PET-OMat, harmonic, at constant volume, on a structure that the potential relaxed and DFT didn't, at 298 K", "highest phonon at Γ without LO–TO splitting: PET-OMat, harmonic, on a structure that the potential relaxed and DFT didn't"], "in_general": "The potential, and not DFT, relaxes the crystal. Force constants come from moving each atom in a supercell. A potential has no electric fields or spins, so the LO–TO splitting is missing. In PET-MAD, 14 of 217 non-magnetic crystals known at room temperature have imaginary modes, and nine in ten of the stable ones' entropies lie within 8% of measured ones (CRC Handbook; Robie and Hemingway, 1995). The potential gives the forces, and no DFT is run. Our own scripts relax the crystal, and find the force constants and frequencies at the calculated wavevectors. phonopy interpolates, and the scripts sum over its modes."}, "notes": ["Dispersion: every mode's frequency in cm⁻¹ along three lines from Γ, in the reciprocal axes of the conventional cell, up to the wave that doubles the primitive cell. A point with * is interpolated."], "values": {"has_no_imaginary_phonon_by_a_learned_potential": true, "lowest_optical_phonon_at_Γ_(negative_if_imaginary)_by_a_learned_potential_in_cm⁻¹": 190, "highest_phonon_at_Γ_without_the_LO_shift_by_a_learned_potential_in_cm⁻¹": 190, "lowest_phonon_among_the_waves_that_double_the_cell_(negative_if_imaginary)_by_a_learned_potential_in_cm⁻¹": 158, "most_imaginary_phonon_(negative_or_0_if_there_is_none)_by_a_learned_potential_in_cm⁻¹": 0, "top_of_the_phonon_spectrum_by_a_learned_potential_in_cm⁻¹": 581, "mean_phonon_frequency_by_a_learned_potential_in_cm⁻¹": 322, "ratio_of_the_lowest_phonon_gap's_upper_edge_to_its_lower_(1_if_there_is_no_gap)_by_a_learned_potential": 1, "zero-point_energy_by_a_learned_potential_in_meV_per_atom": 59.9, "vibrational_entropy_at_298_K_by_a_learned_potential_in_J/(K·mol_of_atoms)": 19.8, "harmonic_heat_capacity_at_298_K_by_a_learned_potential_in_J/(K·mol_of_atoms)": 20.0}, "structure": {"cell": {"a": 4.142}, "sites": [["Cr", "4a", 0, 0, 0], ["N", "4b", 0.5, 0.5, 0.5]], "relaxed_in": "r²SCAN", "starting_structure": "a measured one from the Crystallography Open Database"}, "notes_on_the_results": {"notes": ["Harmonic phonons in the learned potential PET-OMat, which learned PBE, from moving each atom in a supercell at least 14 Å across. The potential itself relaxed the crystal, to 8.78 Å³ per atom, and every value here is for that structure, which DFT didn't relax. The potential has no electric fields, so a polar insulator's LO–TO splitting is missing, and the top of its spectrum may be too low. PET-OMat takes no spins as input, and learned mostly from parallel ones.", "Stability: no mode is imaginary at the wavevectors that were calculated, and the interpolation finds none between them, though it can miss a weak instability to a uniform strain.", "At Γ the optical modes are at 190 (×3) cm⁻¹. The whole spectrum's top is 581 cm⁻¹.", "On the zone's boundary, where a wave doubles the cell, the lowest mode at each point is 158 cm⁻¹ at X and 175 cm⁻¹ at L. The softest has 99% of its kinetic energy on Cr, and moves the atoms mostly across the wavevector. Cr moves furthest.", "The spectrum has no gap wider than 6 cm⁻¹.", "The mean frequency is 322 cm⁻¹. By element it is 192 for Cr and 452 for N. At 298 K the root-mean-square displacement along one axis is 0.072 Å for Cr and 0.065 Å for N.", "The zero-point energy is 59.9 meV per atom, and the vibrational free energy, with it, is 33 meV per atom at 298 K, −55 at 600 K and −228 at 1000 K. At 298 K the entropy is 19.8 and the heat capacity at constant volume 20.0 J/(K·mol of atoms), which is 80% of 3R. These leave out anharmonicity, thermal expansion and any part of the electrons or spins.", "Along (ζ, 0, 0), ζ = 0: 0 (×3), 190 (×3); ζ = 1/4*: 80 (×2), 141, 230 (×2), 397; ζ = 1/2: 132 (×2), 194, 302 (×2), 501; ζ = 3/4*: 153 (×2), 182, 353 (×2), 524; ζ = 1: 158 (×2), 191, 367 (×2), 496.", "Along (ζ, ζ, 0), ζ = 0: as above; ζ = 1/4: 104, 110, 193, 266, 388, 448; ζ = 1/2: 157, 167, 271, 390, 499, 553; ζ = 3/4: 162, 191, 226, 460, 470, 471; ζ = 1: 158 (×2), 191, 367 (×2), 496.", "Along (ζ, ζ, ζ), ζ = 0: as above; ζ = 1/8*: 75 (×2), 125, 276 (×2), 322; ζ = 1/4*: 129 (×2), 230, 404 (×2), 494; ζ = 3/8*: 164 (×2), 306, 481 (×2), 572; ζ = 1/2: 175 (×2), 335, 504 (×2), 581."]}, "run_times": {"this_calculation": ["The learned potential PET-OMat, relaxation, and finite-displacement phonons in a supercell (256 atoms, 12 displacements): 19 s on 4 vCPUs (AMD EPYC).", "phonopy, phonon spectrum and thermal properties from given force constants (2 atoms): 1 s on 4 vCPUs (AMD EPYC).", "phonopy, phonon dispersion from given force constants (2 atoms): 1 s on 4 vCPUs (AMD EPYC).", "Together these used 84 vCPU-seconds."]}}